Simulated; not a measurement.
{"formula": "NaBH4", "space_group": "P4_2/nmc", "property": "electronic permittivity and Born charges", "method": {"name": "HSE06 perturbation theory, with the ions held, on the structure from r²SCAN", "program": "dft", "known_error": "In our tests of HSE06 on 19 crystals without moments, the electronic permittivity was typically 2% from the measured one, and at worst 35% too low."}, "notes": ["The indices and the reflectance, at normal incidence, hold well below the gap and above the vibrations, and the polarisability is by Clausius and Mossotti's relation. A single permittivity is a mean over directions, and the single index and the reflectance follow from the mean electronic permittivity. The principal indices are listed lowest first, and the birefringence is their spread.", "Tensors have x along a and y in the plane of a and b, and a Born tensor is that of the atom at its site's listed position, with a row for each direction of the field.", "The structure's stability wasn't tested in HSE06.", "The remaining notes are on the crystal's structure and ground state.", "The gap in r²SCAN is typically 20 to 30% too narrow, by our tests."], "caution": "The crystal's structure or ground state is in some doubt; see the notes after the results.", "structure": {"origin_choice": 2, "cell": {"a": 4.294, "c": 5.803}, "sites": [["Na", "2a", 0.75, 0.25, 0.75], ["B", "2b", 0.75, 0.25, 0.25], ["H", "8g", 0.25, 0.5175, 0.6295]], "relaxed_in": "r²SCAN", "starting_structure": "a calculated one from the Materials Project"}, "values": {"electronic_permittivity": 2.45, "refractive_index": 1.56, "principal_refractive_indices": [1.554, 1.57, 1.57], "birefringence": 0.016, "reflectance_below_the_gap": 0.048, "electronic_polarisability_Å3_per_formula_unit": 4.16, "electronic_permittivity_tensor": [[2.47, 0, 0], [0, 2.47, 0], [0, 0, 2.41]], "born_charges_e": [{"site": "Na", "mean": 1.11, "tensor": [[1.11, 0, 0], [0, 1.11, 0], [0, 0, 1.12]]}, {"site": "B", "mean": 0.19, "tensor": [[0.2, 0, 0], [0, 0.2, 0], [0, 0, 0.16]]}, {"site": "H", "mean": -0.32, "tensor": [[-0.18, 0, 0], [0, -0.47, -0.21], [0, -0.19, -0.32]]}]}, "measured": ["Measured on NaBH4 (Fm-3m): refractive index 1.542 (at 589 nm, 298 K).", "Measured on NaBH4 (Fm-3m): refractive index 1.547 (at 589 nm)."], "ground_state": {"method": "r²SCAN", "program": "dft", "energy_above_hull_meV_per_atom": 0, "magnetic_order": "none"}, "notes_on_the_results": {"notes": ["The remaining notes are on the crystal's structure and ground state.", "The crystal's relaxation began in space group P-42_1c with 12 atoms in the primitive cell, and ended within 0.03 Å of the higher symmetry of space group P4_2/nmc."]}, "run_times": {"this_property": ["HSE06 single point (12 atoms, 36 k-points): 9 s on 16 vCPUs (Intel Xeon).", "HSE06 DFPT permittivity and Born charges with their ground state (12 atoms, 36 k-points, further k-points of its own for the field's response): 23 s on 16 vCPUs (Intel Xeon).", "Together these used 8.5 vCPU-minutes."]}}